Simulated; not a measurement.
{"formula": "TlSn2VCl8", "space_group": "P-1", "property": "magnetocrystalline anisotropy and orbital moments", "method": {"name": "r²SCAN with spin–orbit coupling, in the projected form, by second variation", "program": "dft", "known_error": "Our tests hardly cover such a crystal, and so don't give its error. r²SCAN has no unique form for spins that can tilt. On 60 random magnets with small cells, in the DFT code but with older PAW data and coarser k-meshes, the spin–orbit part in its multicollinear form, which we trust less, differed from the projected form's by a median of 21%, and had the other sign for 6. In the projected form, second variation came within 10% of self-consistent runs for 56 of the 58 of those that had both."}, "notes": ["These values belong to the calculated collinear order, which may well not be the real one, and another order would have others.", "With so heavy an element, second variation can be a third off a self-consistent result.", "The anisotropy is for 0 K, and includes the dipolar energy. We haven't tested the orbital moments against measurements.", "The remaining notes are on the crystal's structure and ground state.", "In our tests on five chlorides and bromides, the gap in r²SCAN with a U was up to 1.5 eV too narrow.", "r²SCAN+U+rVV10 can choose the wrong magnetic order, or give one to a crystal that really has none."], "caution": "Some of these results are doubtful; see the notes after them.", "structure": {"cell": {"a": 6.403, "b": 6.46, "c": 8.255, "alpha": 90.77, "beta": 108.57, "gamma": 97.22}, "sites": [["Tl", "1a", 0, 0, 0], ["Sn", "2i", 0.3625, 0.4553, 0.7318], ["V", "1b", 0, 0, 0.5], ["Cl", "2i", 0.0991, 0.7056, 0.3847], ["Cl", "2i", 0.2141, 0.2158, 0.3686], ["Cl", "2i", 0.2508, 0.5504, 0.9983], ["Cl", "2i", 0.3309, 0.0419, 0.7626]], "relaxed_in": "r²SCAN+U+rVV10 (U = 1 eV on V)", "starting_structure": "a calculated one from the Alexandria database"}, "values": {"anisotropy_constant_MJ_per_m3": 0.013, "anisotropy_energy_meV_per_magnetic_atom": 0.027, "easy_axis": "[1 0.71 −0.54]", "hard_axis": "[1 −0.07 0.82]", "direction_is_clear_of_the_known_error": false, "spin_magnetisation_T": 0.07, "orbital_moments_μB": {"spins along [1 0.71 −0.54]": {"V": -0.035}, "spins along [−0.15 1 0.33]": {"V": -0.032}}}, "ground_state": {"method": "r²SCAN+U+rVV10", "program": "dft", "energy_above_hull_meV_per_atom": 45, "magnetic_order": "ferromagnetic", "kind_of_order_is_decided_in_this_method": false}, "notes_on_the_results": {"notes": ["These values may be far off, even in sign, since it is an insulator whose V has 2 of one spin's d orbitals, and none of the other's, over 80% full.", "Spin–orbit coupling is added to the collinear state by second variation. In r²SCAN the spin moments within atomic spheres are V 1.72 μB. This calculation leaves out the U, so its moments and gap differ from the ground state's. Without spin–orbit coupling, and on a rough k-mesh, the gap is about 0.9 eV.", "The easiest direction comes out as [1 0.71 −0.54]. Spins along [−0.15 1 0.33] cost 0.0270 meV per magnetic atom more, and along [1 −0.07 0.82], the hardest, 0.1463. The barrier between the first two is K = 0.0135 MJ/m³, to within about 0.0001 from the k-points and their smearing. K is less than semilocal functionals usually miss by in an insulator, so which direction is easier isn't settled.", "In meV per magnetic atom, the energy along [−0.15 1 0.33] less that along [1 0.71 −0.54] is made of +0.0272 from spin–orbit coupling in second variation and −0.0002 from the dipolar fields between the atoms (without a sample's shape). Half the change in each element's spin–orbit energy is Tl −0.0074, Sn −0.0003, V +0.0168, Cl +0.0175. That splits what two elements cause together equally between them, and would add up to the first part if second order were exact.", "Orbital moments are means over a site's atoms, projected on orthogonalised (Löwdin) atomic orbitals, in second variation, and positive where parallel to the atom's spin.", "The anisotropy field 2|K|/M would be 0.47 T and the hardness 1.79, but no field, magnetic hardness or energy product is given as a value, since K's sign isn't settled.", "The dipolar part is summed over the spin density of the run without spin–orbit coupling. It leaves out each atom's field on itself, taking an atom to be all the points that lie nearest to it. With touching spheres as the atoms, it would be −0.0004 meV per magnetic atom, in place of −0.0002.", "In its projected form, r²SCAN sees the spin density only along the direction that is being tested, so a tilt of the spins away from that direction has no exchange field.", "The finest k-mesh has 480 points, with a smearing of 0.05 eV. The directions are compared by their free energies at that smearing. The PAW data and the cutoff, of 429 eV, are the defaults of the DFT code.", "The remaining notes are on the crystal's structure and ground state.", "The crystal's relaxation moved far from the starting structure.", "The magnetic order is undecided, since the lowest states are too close to rank with confidence.", "The gap depends on the order: in r²SCAN+U+rVV10 and on the same k-points, another state, with opposed spins and no net moment, has a gap that is 0.13 eV wider."]}, "run_times": {"this_property": ["r²SCAN single point, 2 runs (12 atoms, spin-polarised): 48 s (36 k-points) and 80 s (60 k-points) on 4 vCPUs (Intel Xeon).", "NumPy and SciPy, dipolar sum over the spin density: 16 s on 4 vCPUs (Intel Xeon).", "r²SCAN single point with force-theorem magnetic anisotropy, continued from the converged state (12 atoms, 60 k-points, 480-point k-mesh for the non-self-consistent bands, spin-polarised): 9.4 min on 4 vCPUs (Intel Xeon).", "Together these used 47 vCPU-minutes."]}}